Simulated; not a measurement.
{"reaction": "IrCp(C4H6) → IrCp + butadiene", "what": "Loss of C4H6 from (butadiene)(cyclopentadienyl)iridium as a neutral molecule, in the gas", "ligands": {"Cp": "cyclopentadienyl", "C4H6": "butadiene"}, "about": "Each species is calculated as one uncharged molecule in vacuum, in its lowest form found, whatever its form in a real solid, liquid or vapour. Molecules are chosen to fill series, and some have never been made.", "series": ["Loss of C4H6 from MCp(C4H6) as a neutral molecule, in the gas", "Loss of L from IrCpL as a neutral molecule, in the gas", "Loss of C4H6 from Ir(C4H6)Z as a neutral molecule, in the gas"], "method": {"program": "The DFT code, in Gaussian basis sets, with all electrons and scalar relativity (X2C).", "structures": "Shapes, conformers and spins were searched with the learned potential OrbMol-v2. The lowest few of each spin were then relaxed in PBE0-D3(BJ), which also gave the harmonic vibrations. That used x2c-TZVPPall on C and H, and the energies' basis on other atoms.", "energies": "Single points on those structures, each with a search for lower electronic states, in x2c-TZVPPall (quadruple zeta from K on) with added diffuse functions, and with no counterpoise correction. Open shells are unrestricted, and so is a singlet where that lowers it. Each species has the spin that is lowest in ωB97M-V, which is the main method. ωB97M(2) is a double hybrid. Its second-order term can fail badly for a partly filled d shell, above all in the first row.", "CCSD(T)": "On restricted Hartree–Fock orbitals, in x2c-TZVPPall, plus MP2's change on going to x2c-QZVPPall with added diffuse functions. Hf to Hg instead have cc-pwCVTZ-PP and cc-pwCVQZ-PP, with core potentials. The valence is correlated, with any shells just under it, and the rest is frozen. It isn't extrapolated to a complete basis.", "thermal_terms": "An ideal gas at 1 bar, of rigid rotors with PBE0-D3(BJ)'s unscaled harmonic vibrations. The entropy of modes under about 100 cm⁻¹ is damped by Grimme's formula. Only one conformer counts, so entropies and free energies of floppy molecules are rough. All the methods share these terms, and the spin–orbit shift.", "charges_and_bond_orders": "Intrinsic charges and spin populations come from the DFT code's own form of intrinsic atomic orbitals, and bond orders are Wiberg–Mayer indices in similar orbitals.", "spin_orbit_coupling": "Its shift is that of self-consistent two-component PBE0, in a triple-zeta basis with spin–orbit core potentials on heavy atoms. A light degenerate radical has its first-order lowering instead, and a free F, Cl or Br atom has its hydride's shift plus that lowering (an atom's from the DFT code's built-in PBE atom)."}, "check_against_measurements": "This reaction counts as unchecked, as the check had too few cases like it. On 25 measured binding enthalpies of neutral ligands (mostly CO on transition metals, and amines and ethers on group 13), ωB97M-V is off by a mean of 13 kJ/mol (12%), and misses the marks that were set beforehand.", "check_of_the_search": "Of 139 random reactions that were searched again, with 2.5 times the effort and other random starts, 0 of 263 species and 2 of 32 saddles came out over 4 kJ/mol lower. The largest fall in a barrier was 41 kJ/mol (13%). The reaction enthalpies moved by a mean of 0.1 kJ/mol (0.04%). That leaves out 1 whose repeat hadn't ended.", "products_less_reactants": {"enthalpy_at_298_K_kJ_per_mol": {"ωB97M-V": 450.8, "PBE0-D3(BJ)": 462.7, "r²SCAN-D4": 450.4, "ωB97M(2)": 492.3, "CCSD(T)": 464.7}, "agreement": "The 5 values agree on its sign. They span 42 kJ/mol, or 9% of ωB97M-V's.", "its_parts_kJ_per_mol": {"ωB97M-V electronic energy": 473.4, "spin–orbit shift": -12.7, "PBE0-D3(BJ) zero-point energy": -15.5, "heating to 298 K": 5.6}, "PBE0-D3(BJ)_entropy_at_298_K_J_per_mol_K": 211, "ωB97M-V_Gibbs_energy_at_1_bar_kJ_per_mol": {"298 K": 388, "500 K": 344, "700 K": 302}, "D3(BJ)_dispersion's_part_of_PBE0's_value_kJ_per_mol": 19.2}, "the_broken_bond_in_PBE0-D3(BJ)": {"ligand": "C4H6", "binds": "by 4 of its 4 possible donor atoms", "distances_Å": {"Ir–C": [2.107, 2.108, 2.117, 2.118]}, "sum_of_those_bonds'_orders": 2.02, "ligand's_intrinsic_charge_e": -0.43, "ligand's_Bader_charge_e": -0.33, "electronic_energy_to_part_the_unrelaxed_fragments_kJ_per_mol": 706, "their_relaxation_afterwards_kJ_per_mol": {"the rest": -11, "the ligand": -209}}, "ceilings_on_the_rate": {"method": "A rough ceiling, as no path was searched: the equilibrium constant, times the rate at which the two products would rejoin if every collision of hard spheres 5 Å across did so, and at most kT/h. A barrier to rejoining, a change of spin or the need to line up makes the real rate lower, perhaps by powers of ten. It's the forward rate alone, in the high-pressure limit, so a small molecule at a reactor's pressure can be far slower, and a surface far faster. The rates aren't checked against measurements, and an error of 10 kJ/mol changes one 8-fold at 300 °C. The methods share their entropies, whose error can be tenfold too, and isn't in the spread.", "200 °C": {"log10_of_the_rate_per_s": {"ωB97M-V": -28.9, "PBE0-D3(BJ)": -30.2, "r²SCAN-D4": -28.9, "ωB97M(2)": -33.5, "CCSD(T)": -30.4}, "spread_across_methods_in_powers_of_ten": 4.6, "in_ωB97M-V": {"set_by": "the products' parting", "ΔH_kJ_per_mol": 450, "log10_of_the_prefactor_of_exp(−ΔH/RT)_per_s": 20.8}}, "300 °C": {"log10_of_the_rate_per_s": {"ωB97M-V": -20.2, "PBE0-D3(BJ)": -21.3, "r²SCAN-D4": -20.2, "ωB97M(2)": -24.0, "CCSD(T)": -21.5}, "spread_across_methods_in_powers_of_ten": 3.8, "in_ωB97M-V": {"set_by": "the products' parting", "ΔH_kJ_per_mol": 449, "log10_of_the_prefactor_of_exp(−ΔH/RT)_per_s": 20.7}}, "400 °C": {"log10_of_the_rate_per_s": {"ωB97M-V": -14.2, "PBE0-D3(BJ)": -15.1, "r²SCAN-D4": -14.1, "ωB97M(2)": -17.4, "CCSD(T)": -15.2}, "spread_across_methods_in_powers_of_ten": 3.3, "in_ωB97M-V": {"set_by": "the products' parting", "ΔH_kJ_per_mol": 448, "log10_of_the_prefactor_of_exp(−ΔH/RT)_per_s": 20.6}}}, "species": [{"species": "IrCp(C4H6)", "name": "(butadiene)(cyclopentadienyl)iridium", "formula": "C9H11Ir", "spin": "singlet", "spins_tried": ["singlet", "triplet"], "starts_relaxed": {"by the learned potential": 54, "by DFT, until clearly higher": 4}, "in_PBE0-D3(BJ)": {"bonds_to_the_centre": [{"ligand": "Cp", "count": 1, "binds": "by 5 of its 5 possible donor atoms", "distances_Å": {"Ir–C": [2.178, 2.183, 2.183, 2.248, 2.248]}, "sum_of_those_bonds'_orders": 1.42, "ligand's_intrinsic_charge_e": -0.35}, {"ligand": "C4H6", "count": 1, "binds": "by 4 of its 4 possible donor atoms", "distances_Å": {"Ir–C": [2.107, 2.108, 2.117, 2.118]}, "sum_of_those_bonds'_orders": 2.02, "ligand's_intrinsic_charge_e": -0.43}], "angles_degrees": {"C4H6–Ir–Cp": [174]}, "centre's_charge_e": {"intrinsic": 0.78, "Bader": 0.56}, "dipole_moment_D": 1.33, "highest_filled_level_eV": -5.72, "orbital_gap_eV": 5.54, "zero_point_energy_kJ_per_mol": 455.9, "entropy_at_298_K_J_per_mol_K": 388, "strongest_harmonic_infrared_bands_[cm⁻¹,km/mol]": [[824, 22], [842, 33], [1024, 21], [3118, 60], [3204, 39]], "atoms_Å": "Ir 0.000 0.000 0.000; C 0.448 0.619 2.114; C -0.860 0.065 2.006; C -0.747 -1.297 1.583; C 0.646 -1.555 1.390; C 1.380 -0.383 1.733; H 0.684 1.625 2.422; H -1.781 0.579 2.228; H -1.553 -1.999 1.459; H 1.072 -2.489 1.059; H 2.452 -0.276 1.699; C 0.390 -0.789 -1.926; C 0.910 0.546 -1.821; C -0.041 1.537 -1.441; C -1.374 1.050 -1.222; H 1.121 -1.587 -2.002; H -0.509 -0.975 -2.505; H 1.964 0.785 -1.884; H 0.275 2.546 -1.208; H -2.062 1.729 -0.730; H -1.850 0.424 -1.971"}}, {"species": "IrCp", "name": "(cyclopentadienyl)iridium", "formula": "C5H5Ir", "spin": "triplet", "⟨S²⟩_in_ωB97M-V": 2.017, "spins_tried": ["singlet", "triplet", "quintet"], "electronic_energies_of_other_low_spins_over_this_one_kJ_per_mol": {"broken-symmetry singlet (a mixture of spins, with ⟨S²⟩ = 1.01 in ωB97M-V)": {"ωB97M-V": 25.7, "PBE0-D3(BJ)": 28.3, "r²SCAN-D4": 26.3, "ωB97M(2)": 25.9}}, "starts_relaxed": {"by the learned potential": 78, "by DFT, until clearly higher": 4}, "in_PBE0-D3(BJ)": {"bonds_to_the_centre": [{"ligand": "Cp", "count": 1, "binds": "by 5 of its 5 possible donor atoms", "distances_Å": {"Ir–C": [2.088, 2.088, 2.264, 2.265, 2.333]}, "sum_of_those_bonds'_orders": 2.13, "ligand's_intrinsic_charge_e": -0.32}], "centre's_charge_e": {"intrinsic": 0.33, "Bader": 0.13}, "centre's_intrinsic_spin_population": 1.52, "dipole_moment_D": 1.0, "highest_filled_level_eV": -4.93, "orbital_gap_eV": 2.47, "zero_point_energy_kJ_per_mol": 216.4, "entropy_at_298_K_J_per_mol_K": 322, "strongest_harmonic_infrared_bands_[cm⁻¹,km/mol]": [[135, 24], [544, 49], [788, 31], [1123, 25], [1362, 22]], "atoms_Å": "Ir 0.000 0.000 0.000; C -1.245 1.192 1.178; C -0.850 -0.005 1.907; C 0.547 0.110 2.194; C 1.005 1.328 1.633; C -0.082 2.013 1.035; H -2.252 1.457 0.894; H -1.512 -0.781 2.257; H 1.147 -0.612 2.725; H 2.032 1.663 1.625; H -0.038 2.970 0.541"}}, {"species": "butadiene", "name": "1,3-butadiene", "formula": "C4H6", "smiles": "C=CC=C", "spin": "singlet"}], "run_times": ["search over shapes, conformers and spins, with the learned potential OrbMol-v2, 3 runs (10 to 21 atoms): 28 to 120 s each on 4 vCPUs (AMD EPYC).", "PBE0-D3(BJ) relaxations and vibrations, in the DFT code, 2 runs (11 to 21 atoms): 608 to 713 s each on 8 vCPUs (AMD EPYC).", "single points in four functionals, with PBE0's charges and bond orders, in the DFT code, 3 runs (11 to 21 atoms): 210 to 452 s each on 8 vCPUs (AMD EPYC).", "PBE0-D3(BJ) relaxations and vibrations, in the DFT code (10 atoms): 17 s on 4 vCPUs (AMD EPYC).", "single points in four functionals, with PBE0's charges and bond orders, in the DFT code (10 atoms): 33 s on 4 vCPUs (AMD EPYC).", "PBE0 single points without and with spin–orbit coupling, in the DFT code (21 atoms): 19 s on 8 vCPUs (AMD EPYC).", "CCSD(T) in a triple-zeta basis, and MP2 in a quadruple-zeta one, in the DFT code (21 atoms): 28 s on one H200.", "PBE0 single points without and with spin–orbit coupling, in the DFT code, 2 runs (10 to 11 atoms): 4 to 68 s each on 4 vCPUs (AMD EPYC).", "CCSD(T) in a triple-zeta basis, and MP2 in a quadruple-zeta one, in the DFT code (11 atoms): 853 s on 16 vCPUs (AMD EPYC).", "CCSD(T) in a triple-zeta basis, and MP2 in a quadruple-zeta one, in the DFT code (10 atoms): 13 s on 8 vCPUs (AMD EPYC).", "PBE0-D3(BJ) single points of the two unrelaxed fragments, in the DFT code (11 atoms): 21 s on 8 vCPUs (AMD EPYC)."]}